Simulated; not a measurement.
{"material": "amorphous SiO₂/largely crystalline HfO₂ with an oxide layer of 75% Li and 25% W", "family": "dipole layers between amorphous silica and largely crystalline hafnia", "design": {"dopant": "Li", "codopant": "W", "share": 25}, "added_cations_1e14_per_cm2": {"Li": 5.44, "W": 1.81}, "method": "Learned potentials made this structure. NEP89 quenched the two films, and PET-MAD relaxed them, and then, with every mass set to 25 u, melted the middle of the stack at 5000 K, held it at 3200 K for 4.5 ps, cooled it to 1400 K in 9 ps and then to 100 K, and relaxed it. r²SCAN at 500 eV (PAW, Γ point, dipole correction) then relaxed it for up to 12 steps, towards 0.12 eV/Å. Atoms tagged 0 stayed where the potentials put them, and those tagged 2 moved as one body. The undoped stacks' and crystalline oxides' values were calculated beforehand in the DFT code, with the same PAW files. A threshold shift is the vacuum step of a blank, which is the same stack with a layer of HfO₂, less this stack's.", "check_against_measurements": "This method missed its check: for six elements, differences between mean shifts were 0.32 V off, where 0.25 was allowed and predicting no change gives 0.44. That supports a large change's direction, and not its size. The other quantities are unchecked. No measured shift was compared for Li. No measured shift was compared for W.", "limits": "There is no silicon channel, gate metal or fixed charge, and the layer was put at the interface by hand. The potentials have no explicit long-range electrostatics. PET-MAD's energies favour large dipoles more than r²SCAN's do, so it probably exaggerates differences between layers. The slab's free faces can set its gap. The melt's height is fixed by an assumed volume for each oxide, which the added thickness mostly repeats.", "note": "This is one small glass. Its step scatters from glass to glass by 0.6 to 1.2 V, depending on the layer, so only the mean of many is a prediction. A state's shares are as the DFT code divides it among the atoms, and another division would give other shares.", "zero_of_the_shifts": "The blank only adds HfO₂ to HfO₂, which should shift nothing, yet its vacuum step lies 0.26 ± 0.05 V from that of the stack with no layer, for an unknown cause. So the zero of these shifts is unsure by about that much, and those from the blank were mostly more negative than the measured ones.", "threshold_shift_of_all_cells_V": {"mean": -0.741, "standard_error": 0.079, "cells": 127, "mean_from_the_stack_with_no_layer": -0.474}, "r2SCAN": {"vacuum_step_hafnia_less_silica_eV": -1.643, "slab_gap_eV": 3.907, "highest_filled_state_shares": {"Si": 0.03, "O": 0.95, "Hf": 0.01, "Li": 0.0, "W": 0.0}, "lowest_empty_state_shares": {"Si": 0.0, "O": 0.37, "Hf": 0.12, "Li": 0.0, "W": 0.5}, "threshold_shift_V": -0.198, "largest_force_left_eV_per_angstrom": 0.091, "dopants": {"Li": {"effective_coordination_number": 3.07, "oxygen_bond_angstrom": 1.98, "share_of_its_oxygens_on_Si": 0.47, "share_of_its_oxygens_on_Hf": 0.67}, "W": {"effective_coordination_number": 4.49, "oxygen_bond_angstrom": 1.834, "share_of_its_oxygens_on_Si": 0.0, "share_of_its_oxygens_on_Hf": 0.8}}, "Si_O_Si_bridges": 43, "oxygens_on_one_Si": 10, "O_O_bonds": 0}, "structure_from_the_learned_potentials": {"cell_angstrom": [10.5, 10.5, 28.0], "elements": "Si O O O O Si Si O O O Si O Si O O Si Si O Si Si O O O O O O O Si O O Si O O O O O O O Si O Si Si O O Si O Si O O O O Si O O O O Si O O O Si O O Si O O Si O O Si Si Si O O O O Hf O O Hf Hf O O O O O Hf O O O O O Hf O O O Hf O O O O O O Hf O O Hf Hf Hf O O O O O Hf O O Hf Hf Hf O O Hf O O Hf O O O O Hf Hf O O Hf O Hf O Hf Hf O Hf Hf O O O O O Li Li O O O Li Li W Li O Li O W", "tags": "11111010010010001101010101001101001111001001101010010010000111100101101111211121121112111212112221221111212212122111111222222121212211222212222211111111111111111", "positions_angstrom": [[7.342, 2.866, 16.639], [5.736, 8.84, 9.745], [1.381, 10.121, 9.37], [6.582, 9.305, 11.994], [1.24, 9.894, 16.764], [1.683, 9.349, 5.731], [9.166, 6.867, 9.446], [3.358, 4.165, 8.327], [4.925, 0.256, 5.489], [8.265, 8.042, 10.16], [9.61, 0.079, 5.916], [5.833, 0.377, 7.956], [4.103, 2.369, 11.276], [0.012, 7.313, 8.608], [5.95, 8.423, 5.159], [5.747, 9.278, 8.225], [8.373, 1.535, 9.699], [2.986, 3.415, 11.914], [7.364, 8.308, 6.004], [6.954, 2.701, 12.167], [2.105, 6.207, 7.575], [9.693, 6.017, 10.723], [8.967, 1.576, 5.738], [1.652, 0.924, 11.572], [4.511, 8.769, 7.28], [7.665, 0.096, 9.935], [7.072, 8.589, 7.587], [4.584, 9.181, 5.686], [0.328, 3.097, 11.629], [0.288, 9.393, 11.67], [1.116, 0.447, 8.036], [5.036, 9.843, 13.936], [8.209, 4.13, 6.428], [3.106, 8.949, 5.008], [1.046, 5.229, 12.578], [1.488, 7.212, 11.201], [7.766, 3.371, 13.381], [5.45, 3.265, 11.766], [8.014, 2.541, 6.66], [8.266, 6.064, 8.328], [7.162, 9.167, 10.476], [0.682, 6.831, 7.203], [0.907, 7.991, 6.125], [7.718, 2.581, 10.754], [5.663, 0.038, 12.669], [1.533, 2.036, 8.021], [0.115, 1.519, 11.552], [8.243, 2.182, 8.231], [1.677, 4.771, 10.014], [2.145, 10.183, 7.043], [6.48, 2.259, 6.252], [1.628, 9.902, 10.932], [10.131, 0.107, 7.473], [10.202, 5.732, 6.547], [6.814, 1.2, 12.884], [7.892, 6.78, 5.834], [8.597, 5.654, 6.778], [3.987, 2.076, 7.061], [8.492, 9.428, 5.596], [9.871, 7.31, 13.001], [1.548, 4.118, 11.503], [3.505, 6.641, 9.692], [6.798, 1.719, 15.612], [5.31, 1.259, 6.693], [0.48, 10.253, 5.037], [3.686, 2.104, 9.725], [3.064, 2.584, 8.259], [9.925, 1.313, 10.084], [4.531, 0.888, 11.824], [2.675, 5.5, 8.894], [3.098, 7.439, 11.096], [0.229, 6.492, 11.914], [9.896, 2.713, 18.465], [7.101, 10.49, 19.426], [1.95, 9.274, 21.178], [8.357, 9.937, 14.445], [8.169, 8.912, 16.211], [4.767, 2.996, 18.462], [8.949, 9.274, 21.177], [5.445, 1.261, 18.826], [1.882, 6.418, 18.814], [3.701, 8.948, 22.991], [3.962, 10.282, 19.373], [7.203, 5.206, 19.34], [0.169, 10.472, 19.37], [1.946, 1.301, 20.977], [8.569, 1.531, 14.455], [2.36, 1.281, 17.738], [1.346, 5.904, 16.916], [5.449, 4.022, 21.177], [8.757, 0.079, 17.069], [8.95, 4.026, 21.18], [5.824, 8.763, 18.709], [4.077, 6.944, 12.228], [3.699, 1.255, 22.931], [0.198, 6.507, 22.941], [3.701, 10.387, 21.46], [5.324, 7.069, 17.834], [7.2, 6.506, 22.936], [1.951, 4.026, 21.175], [9.636, 1.004, 12.73], [7.717, 8.17, 18.239], [9.835, 8.04, 15.703], [5.358, 4.893, 18.33], [0.202, 3.696, 22.99], [0.167, 7.732, 18.569], [5.449, 7.802, 22.567], [0.199, 10.389, 21.461], [1.316, 7.949, 16.176], [7.198, 3.696, 22.992], [1.25, 3.077, 16.095], [0.199, 8.95, 22.99], [8.947, 1.302, 20.98], [7.311, 2.26, 18.197], [10.456, 4.205, 17.246], [2.62, 8.152, 18.064], [8.876, 3.041, 16.006], [9.0, 0.964, 18.766], [9.015, 6.686, 18.814], [8.949, 7.802, 22.567], [8.951, 6.553, 20.983], [3.701, 6.506, 22.939], [5.449, 2.55, 22.566], [5.447, 1.301, 20.98], [0.199, 1.256, 22.933], [1.986, 10.023, 18.652], [7.198, 8.947, 22.991], [0.026, 0.946, 15.07], [5.447, 6.549, 20.983], [6.44, 7.923, 15.715], [8.95, 2.551, 22.566], [1.949, 7.803, 22.57], [9.035, 5.554, 17.22], [3.471, 7.738, 15.471], [0.2, 5.141, 21.468], [5.45, 9.272, 21.175], [3.7, 5.14, 21.465], [7.2, 1.255, 22.937], [10.165, 9.197, 13.554], [7.2, 5.138, 21.465], [1.948, 6.553, 20.986], [1.95, 2.551, 22.563], [7.201, 10.389, 21.463], [3.699, 3.697, 22.99], [3.033, 9.1, 11.098], [4.25, 5.302, 16.592], [1.424, 8.83, 14.343], [5.565, 10.185, 17.401], [5.352, 0.354, 15.545], [5.436, 7.878, 13.115], [3.594, 5.383, 19.318], [5.494, 5.95, 14.306], [0.191, 5.192, 19.269], [3.189, 9.55, 14.154], [4.517, 5.219, 12.72], [1.577, 1.287, 16.026], [7.064, 4.732, 14.681], [2.91, 0.973, 14.96], [8.42, 3.71, 19.269], [6.57, 4.265, 16.638], [4.934, 6.776, 15.813]]}, "structure_after_r2SCAN": {"cell_angstrom": [10.5, 10.5, 28.0], "elements": "Si O O O O Si Si O O O Si O Si O O Si Si O Si Si O O O O O O O Si O O Si O O O O O O O Si O Si Si O O Si O Si O O O O Si O O O O Si O O O Si O O Si O O Si O O Si Si Si O O O O Hf O O Hf Hf O O O O O Hf O O O O O Hf O O O Hf O O O O O O Hf O O Hf Hf Hf O O O O O Hf O O Hf Hf Hf O O Hf O O Hf O O O O Hf Hf O O Hf O Hf O Hf Hf O Hf Hf O O O O O Li Li O O O Li Li W Li O Li O W", "tags": "11111010010010001101010101001101001111001001101010010010000111100101101111211121121112111212112221221111212212122111111222222121212211222212222211111111111111111", "positions_angstrom": [[7.38, 2.85, 16.624], [5.748, 8.845, 9.746], [1.375, 10.121, 9.371], [6.597, 9.318, 11.985], [1.314, 9.854, 16.746], [1.683, 9.349, 5.731], [9.167, 6.868, 9.443], [3.358, 4.165, 8.327], [4.925, 0.256, 5.489], [8.278, 8.05, 10.154], [9.61, 0.079, 5.916], [5.833, 0.377, 7.956], [4.12, 2.38, 11.268], [0.012, 7.313, 8.608], [5.95, 8.423, 5.159], [5.747, 9.278, 8.225], [8.386, 1.547, 9.699], [3.007, 3.438, 11.902], [7.364, 8.308, 6.004], [6.97, 2.71, 12.168], [2.105, 6.207, 7.575], [9.689, 6.017, 10.723], [8.967, 1.576, 5.738], [1.665, 0.96, 11.553], [4.511, 8.769, 7.28], [7.684, 0.106, 9.933], [7.072, 8.589, 7.587], [4.584, 9.181, 5.686], [0.341, 3.132, 11.625], [0.319, 9.434, 11.708], [1.116, 0.447, 8.036], [5.059, 9.842, 13.92], [8.209, 4.13, 6.428], [3.106, 8.949, 5.008], [1.08, 5.258, 12.571], [1.471, 7.238, 11.169], [7.776, 3.382, 13.383], [5.466, 3.268, 11.759], [8.014, 2.541, 6.66], [8.266, 6.064, 8.328], [7.178, 9.178, 10.468], [0.682, 6.831, 7.203], [0.907, 7.991, 6.125], [7.734, 2.59, 10.756], [5.681, 0.049, 12.657], [1.533, 2.036, 8.021], [0.127, 1.555, 11.539], [8.243, 2.182, 8.231], [1.67, 4.783, 10.005], [2.145, 10.183, 7.043], [6.48, 2.259, 6.252], [1.642, 9.929, 10.933], [10.131, 0.107, 7.473], [10.202, 5.732, 6.547], [6.827, 1.209, 12.88], [7.892, 6.78, 5.834], [8.597, 5.654, 6.778], [3.987, 2.076, 7.061], [8.492, 9.428, 5.596], [9.892, 7.318, 12.998], [1.566, 4.14, 11.497], [3.506, 6.641, 9.694], [6.831, 1.705, 15.606], [5.31, 1.259, 6.693], [0.48, 10.253, 5.037], [3.698, 2.107, 9.721], [3.064, 2.584, 8.259], [9.943, 1.341, 10.071], [4.544, 0.896, 11.817], [2.675, 5.5, 8.894], [3.085, 7.454, 11.082], [0.234, 6.501, 11.901], [9.938, 2.69, 18.442], [7.133, 10.46, 19.4], [1.979, 9.237, 21.156], [8.381, 9.933, 14.432], [8.209, 8.91, 16.191], [4.798, 2.963, 18.414], [8.978, 9.237, 21.154], [5.476, 1.24, 18.804], [1.924, 6.372, 18.793], [3.73, 8.911, 22.969], [3.996, 10.259, 19.348], [7.251, 5.174, 19.318], [0.19, 10.436, 19.35], [1.975, 1.264, 20.954], [8.611, 1.516, 14.444], [2.345, 1.271, 17.739], [1.393, 5.864, 16.892], [5.478, 3.985, 21.154], [8.8, 0.077, 17.05], [8.979, 3.989, 21.158], [5.858, 8.755, 18.674], [4.042, 6.958, 12.234], [3.728, 1.218, 22.909], [0.227, 6.47, 22.919], [3.73, 10.35, 21.438], [5.381, 7.041, 17.829], [7.229, 6.469, 22.914], [1.98, 3.989, 21.153], [9.635, 1.067, 12.713], [7.764, 8.151, 18.216], [9.878, 8.046, 15.693], [5.396, 4.865, 18.31], [0.231, 3.659, 22.968], [0.206, 7.689, 18.548], [5.478, 7.764, 22.544], [0.228, 10.352, 21.439], [1.363, 7.916, 16.165], [7.227, 3.659, 22.97], [1.278, 3.05, 16.034], [0.228, 8.912, 22.968], [8.976, 1.265, 20.958], [7.348, 2.244, 18.185], [10.492, 4.184, 17.211], [2.658, 8.113, 18.081], [8.916, 3.016, 15.998], [9.036, 0.946, 18.749], [9.046, 6.66, 18.791], [8.978, 7.765, 22.545], [8.98, 6.516, 20.96], [3.73, 6.469, 22.916], [5.478, 2.513, 22.544], [5.476, 1.264, 20.958], [0.228, 1.219, 22.911], [2.01, 9.998, 18.634], [7.227, 8.91, 22.969], [0.083, 0.869, 15.036], [5.476, 6.512, 20.961], [6.483, 7.918, 15.727], [8.979, 2.514, 22.544], [1.978, 7.766, 22.548], [9.08, 5.529, 17.194], [3.522, 7.728, 15.474], [0.229, 5.104, 21.445], [5.48, 9.235, 21.152], [3.729, 5.102, 21.443], [7.229, 1.218, 22.915], [10.216, 9.188, 13.582], [7.229, 5.101, 21.443], [1.977, 6.516, 20.964], [1.979, 2.514, 22.54], [7.23, 10.352, 21.441], [3.728, 3.66, 22.968], [3.039, 9.114, 11.085], [4.289, 5.292, 16.586], [1.477, 8.773, 14.332], [5.589, 10.168, 17.365], [5.37, 0.364, 15.524], [5.425, 7.892, 13.081], [3.63, 5.335, 19.304], [5.521, 5.958, 14.288], [0.227, 5.156, 19.25], [3.22, 9.536, 14.138], [4.472, 5.245, 12.757], [1.619, 1.268, 16.006], [7.06, 4.718, 14.638], [2.978, 0.966, 14.968], [8.472, 3.692, 19.247], [6.615, 4.254, 16.623], [4.983, 6.769, 15.811]]}, "run_times": ["melt and quench of 2 cells with the learned potential PET-MAD, 64 runs (161 atoms): 2,930 to 5,419 s each on 4 vCPUs (AMD EPYC, Intel Xeon).", "r²SCAN relaxation, 127 runs (161 atoms): 95 to 744 s each on 16 vCPUs (AMD EPYC, Intel Xeon).", "HSE06 single point, 4 runs (161 atoms): 447 to 603 s each on 16 vCPUs (AMD EPYC, Intel Xeon)."]}